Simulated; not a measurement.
{"formula": "RbRu(HF2)F4", "space_group": "P1", "property": "magnetic ground state among collinear orders", "method": {"name": "r²SCAN", "program": "dft", "known_error": "On insulators without a U in our tests, it told rightly whether a magnet has a net moment or is an antiferromagnet in 124 of 135, missed measured ordered moments by 0.4 μB on average, and gave an order to 9 of 22 that really have none. Its competing phases and elements may have used any of our builds. Put on one zero, their energies agreed within 0.13 meV per atom in nine of ten, but about one magnetic run in fifty ended in another state."}, "notes": ["The moments are spins alone, and a site's is that within a sphere whose radius is about 0.4 of its atom's shortest bond. That holds only a third to three quarters of a 4d or 5d ion's spin.", "A label such as F1 counts that element's sites, in the structure's order."], "caution": "Some of these results are doubtful; see the notes after them.", "values": {"magnetic_order": "antiferromagnetic", "kind_of_order_is_decided_in_this_method": false, "net_moment_μB_per_formula_unit": 0.0, "site_moments_μB": {"Ru": [1.12, -1.12], "F1": [0.13, -0.13], "F2": [0.03, -0.03], "F5": [0.04, -0.04], "F6": [0.15, -0.15]}, "list_of_orders": [{"order": "the ground state's order (spins opposed in none of the Ru–Ru pairs at 5.04 Å, all at 5.38 Å and none at 5.79 Å)", "energy_meV_per_magnetic_atom": -0.7}, {"order": "spins opposed in all of the Ru–Ru pairs at 5.04 Å, none at 5.38 Å and none at 5.79 Å", "energy_meV_per_magnetic_atom": -0.6}, {"order": "spins opposed in none of the Ru–Ru pairs at 5.04 Å, all at 5.38 Å and all at 5.79 Å", "energy_meV_per_magnetic_atom": -0.6}, {"order": "spins opposed in all of the Ru–Ru pairs at 5.04 Å, none at 5.38 Å and all at 5.79 Å", "energy_meV_per_magnetic_atom": -0.6}, {"order": "parallel spins", "energy_meV_per_magnetic_atom": 0}]}, "structure": {"cell": {"a": 5.035, "b": 5.38, "c": 5.79, "alpha": 81.3, "beta": 83.8, "gamma": 62.48}, "sites": [["Rb", "1a", 0, 0, 0], ["Ru", "1a", 0.5387, 0.6166, 0.5256], ["H", "1a", 0.5315, 0.1225, 0.5228], ["F", "1a", 0.128, 0.8341, 0.4826], ["F", "1a", 0.4492, 0.4702, 0.835], ["F", "1a", 0.5382, 0.2961, 0.3917], ["F", "1a", 0.5344, 0.9389, 0.6587], ["F", "1a", 0.6173, 0.7673, 0.2147], ["F", "1a", 0.9445, 0.3999, 0.5761]], "relaxed_in": "r²SCAN", "starting_structure": "a calculated one from the Alexandria database"}, "ground_state": {"method": "r²SCAN", "program": "dft", "energy_above_hull_meV_per_atom": 32}, "notes_on_the_results": {"notes": ["By their coarse meshes of k-points, the list's energies can be several meV off.", "The lowest orders that were compared lie within 1 meV per magnetic atom of each other, so in this method the crystal would order only below about 10 K, if at all, unless other pairs of spins couple more strongly.", "The magnetic order is undecided, since the lowest states are too close to rank with confidence. One of them has a net moment of 2.0 μB per formula unit, and the values are for another. Spins are parallel out to 5.04 Å, and opposed in all of the Ru–Ru pairs at 5.38 Å and in all at 5.41 Å. The spins form alternating (010) layers, 4.7 Å apart.", "This is the lowest state found from nine collinear starts. The list's distances and energies, per Ru, are from rougher runs with fewer k-points, on the structure relaxed from parallel spins. With the full k-points, and relaxed only where that promised a gain, this state lies 0.7 meV per Ru below parallel spins. Relaxing this order promised next to no gain, so its structure is the one to which the parallel start relaxed. The gap depends on the order: in r²SCAN and on the same k-points, another state, with a net moment of 2.0 μB per formula unit, has a gap that is 0.12 eV narrower. The list leaves out further states, from −0.5 up.", "Without a U, the gap in r²SCAN of a compound with moments on an open d shell can be several times too narrow.", "The ground state leaves out spin–orbit coupling, which is strong on Ru, and can change or remove the moments, and with them the order and any gap."]}}